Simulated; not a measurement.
{"formula": "HgCl", "space_group": "I4/mmm", "property": "relaxed structure and ground state", "method": {"name": "optB86b-vdW", "program": "VASP 6.6.1", "in_general": "The crystal is relaxed with density functional theory in VASP, a plane-wave PAW code, using optB86b-vdW, a nonlocal van der Waals functional, with spin. DFT starts from a learned potential's guess (PET-MAD or PET-OMat) where that lies near the starting structure, and from the starting structure too where the guess goes far. A few collinear magnetic orders are tried wherever a moment survives, and the relaxation keeps the starting symmetry unless such an order lowers it. All this is at 0 K, for perfectly ordered crystals, without zero-point energy, spin–orbit coupling or a Hubbard U. VASP gives the energies, forces and stresses, and our own optimiser moves the atoms and the cell, with the stress corrected for the finite cutoff."}, "values": {"volume_Å3_per_atom": 27.55, "density_g_per_cm3": 7.11, "formation_energy_eV_per_atom": -0.659, "band_gap_eV": 2.28, "least_direct_gap_eV": 2.98, "magnetic_order": "none"}, "structure": {"cell": {"a": 4.472, "c": 11.019}, "sites": [["Hg", "4e", 0, 0, 0.117], ["Cl", "4e", 0, 0, 0.3403]], "relaxed_in": "optB86b-vdW", "starting_structure": "a measured one from the Crystallography Open Database", "before_relaxation": {"space_group": "I4/mmm", "cell": {"a": 4.479, "c": 10.905}, "sites": [["Hg", "4e", 0, 0, 0.119], ["Cl", "4e", 0, 0, 0.3356]]}}, "measured": ["Measured at an unlisted temperature: a = 4.479 Å and c = 10.905 Å (Calos et al., Zeitschrift für Kristallographie 187, 305, 1989; COD 9008395). The relaxed volume is 0.7% larger. In the measured cell, the relaxed fractional coordinates put every atom within 0.06 Å of its measured place. One Hg atom's nearest Cl in the measured crystal lies at 2.36 Å, and in the relaxed one those two lie 2.46 Å apart. Either the calculation or the measurement may be at fault, since published coordinates are often much less sure than the cell."], "notes_on_the_results": {"notes": ["Relaxed HgCl: space group I4/mmm, 4 atoms in the primitive cell, 27.55 Å³ per atom, 7.11 g/cm³", "Neighbours: Hg has 5 Cl (1 at 2.46 and 4 at 3.20 Å) and 1 Hg at 2.58 Å. Cl has 5 Hg (1 at 2.46 and 4 at 3.20 Å).", "The strongest bonds, judged by their lengths, form separate Hg₂Cl₂ groups, and the shortest contact between those is Hg–Cl at 3.20 Å.", "Formation energy: −0.659 eV per atom, from β-Hg (space group I4/mmm; optB86b-vdW puts this form 20 meV per atom lower than α-Hg) and Cl₂ molecules.", "Magnetism: no moments survive from a start with parallel spins.", "Band gap (optB86b-vdW): 2.28 eV, indirect, from the zone-boundary point k = (0.5, 0, 0.5) to a point near k = (0, 0, 0.7). The least direct gap is 2.98 eV, at a point near k = (0.02, 0.02, 0.79). Here k is in the reciprocal axes of the conventional cell."]}, "run_times": {"this_calculation": ["VASP, optB86b-vdW single point (4 atoms, 75 k-points, spin-polarised, light settings): 28 s on 16 vCPUs (AMD EPYC).", "The learned potential PET-OMat, finite-difference Hessian to precondition DFT's relaxation, 2 runs (4 atoms): 10 s each on 4 vCPUs.", "VASP, optB86b-vdW relaxation, 2 runs (4 atoms): 62 s (200 k-points, 3 steps) and 68 s (75 k-points, 4 steps) on 16 vCPUs (AMD EPYC).", "VASP, optB86b-vdW single point with band energies (4 atoms, 75 k-points, bands at 103 k-points): 68 s on 16 vCPUs (AMD EPYC).", "Together these used 62 vCPU-minutes."]}}